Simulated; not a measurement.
{"formula": "NbN", "space_group": "P-6m2", "property": "dilute substitutional solute", "of": {"solute": "C", "on_the_site_of": "N"}, "method": {"name": "r²SCAN supercell, relaxed in a fixed cell and corrected for its strain", "program": "dft", "known_error": "In pure non-magnetic metals, plain r²SCAN missed 22 measured heats of solution by 0.13 eV on average and up to 0.5, 32 changes of volume by 0.6 Å³ and up to 3.8, with transition metals' the worst, and 18 bindings with a vacancy by 0.07 eV and up to 0.2, and all three heats at saturation were 0.3 to 0.7 eV too high; no compound was checked."}, "notes": ["One atom of C took the place of one of N in a supercell of 64 atoms that repeats every 9.7 Å, and the atoms were relaxed in the fixed cell.", "No site between the atoms was calculated. Each relaxation kept its starting symmetry, so a lower form with less would have been missed. Zero-point motion and the entropy of vibrations are left out.", "The remaining notes are on the crystal's structure and ground state.", "A real form can lie above another if it is made at high pressure or temperature. DFT can also misrank two forms, as r²SCAN puts rutile above anatase, and hcp Co above bcc."], "structure": {"cell": {"a": 2.953, "c": 2.877}, "sites": [["Nb", "1a", 0, 0, 0], ["N", "1d", "1/3", "2/3", 0.5]], "relaxed_in": "r²SCAN", "starting_structure": "a calculated one from the Materials Project"}, "values": {"replaces": "N", "heat_of_solution_from_its_element_eV": -0.27, "chemical_potential_of_the_replaced_atom_for_that_heat_from_its_element_eV": -2.17, "heat_of_solution_at_saturation_eV": 0.52, "change_of_volume_Å3_per_solute_atom": 0.9, "strongest_binding_with_a_neighbouring_vacancy_that_is_not_rare_at_that_chemical_potential_eV": 0.25, "that_vacancy_is_of": "N"}, "ground_state": {"method": "r²SCAN", "program": "dft", "energy_above_hull_meV_per_atom": 6, "magnetic_order": "none"}, "notes_on_the_results": {"notes": ["Its heat of solution on N is −0.27 eV, counted from graphite (space group P6_3/mmc), so dissolving it gives off heat. That is for the growth of the host that favours the solute most, with a chemical potential, counted from the element at 0 K, of −2.17 eV for N, in equilibrium with solid Nb₂N from the Materials Project. At saturation the heat on N is 0.52 eV, with chemical potentials, counted from the elements at 0 K, of 0.00 eV for C and −1.38 eV for N, in equilibrium with elemental C and solid Nb₆C₅ from the Materials Project. The higher that is, the less dissolves there. The other elements' sites weren't calculated, and may be cheaper.", "Relaxing moves the nearest atoms: 6 Nb by under 0.01 Å on average. By the cell's stress and the host's bulk modulus, each atom of C would swell the crystal by 0.9 Å³, or 8% of a mean atom's volume. No moment was put on the solute.", "Its binding energy with a vacancy of N at 2.95 Å is 0.25 eV, so they attract. There the C, which is on N, moves 0.03 Å towards the empty site. With other neighbours it is 0.17 eV for N at 2.88 Å and −0.33 eV for Nb at 2.23 Å. Each is counted from the solute and the vacancy in cells of their own, with every cell corrected for its strain. A lone vacancy takes 2.52 eV on N and 3.22 eV on Nb, in the growth for which the heat of solution is given. A kind that takes over 0.3 eV more than the cheapest is rare, and its binding doesn't count.", "The remaining notes are on the crystal's structure and ground state.", "The crystal lies 6 meV per atom above another structure of this formula, one built by analogy with a form of TaN, in space group P-62m."]}, "run_times": {"this_property": ["Choice of a supercell: 4 s on 16 vCPUs (AMD EPYC).", "r²SCAN single point, 4 runs: from 8 s (2 atoms, 6,912 k-points) to 6.3 min (64 atoms, 3×3×3 k-mesh, spin-polarised) on 4 vCPUs, summing to 6.8 min.", "r²SCAN single point, 11 runs: from 55 s (63 atoms, 3×3×3 k-mesh, spin-polarised) to 3.5 min (63 atoms, 6×6×6 k-mesh) on 16 vCPUs (AMD EPYC), summing to 21 min.", "r²SCAN relaxation in a fixed cell, 12 runs (3×3×3 k-mesh): from 28 s to 78 s (both of those: 64 atoms, 4 steps) on 16 vCPUs (AMD EPYC), summing to 9.7 min.", "Together these used 8.7 vCPU-hours.", "Its runs, timed or not, include those on the perfect crystal, but not any shared ones behind its elements' energies and its competing phases."]}}